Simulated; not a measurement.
{"formula": "Sr2CoScAsO3", "space_group": "P4/nmm", "property": "relaxed structure and formation energy", "method": {"name": "r²SCAN", "program": "dft", "known_error": "On oxides and halides in our tests, it missed measured formation enthalpies by 0.07 eV per atom and volumes by 1% on average. Its competing phases and elements may have used any of our builds. Put on one zero, their energies agreed within 0.13 meV per atom in nine of ten, but about one magnetic run in fifty ended in another state."}, "notes": ["A learned potential took the relaxation's first steps, and DFT finished it. No distortion of lower symmetry was looked for, except any that an order of spins or orbitals brings, so the crystal may be unstable against one.", "The hull is built from a list of measured and predicted phases of these elements, in the same method. Most of those were relaxed by a learned potential and then loosely by DFT, which in a few left the potential's cell as it was.", "In our tests the cohesive energies of 22 transition metals missed by 0.4 eV per atom on average, and a compound carries its elements' errors in proportion.", "The states at the Fermi level are averaged over about 0.1 eV.", "A label such as Sr1 counts that element's sites, in the structure's order.", "Our list of phases has no other structure of this formula, so none was compared.", "Without a U, r²SCAN can turn an insulating oxide or halide with moments into a metal.", "r²SCAN can give a metal moments that are too large, or that the real one lacks, and can choose the wrong order."], "caution": "Some of these results are doubtful; see the notes after them.", "structure": {"origin_choice": 2, "cell": {"a": 4.047, "c": 15.478}, "sites": [["Sr", "2c", 0.25, 0.25, 0.1821], ["Sr", "2c", 0.25, 0.25, 0.4124], ["Co", "2a", 0.75, 0.25, 0], ["Sc", "2c", 0.25, 0.25, 0.6957], ["As", "2c", 0.25, 0.25, 0.9258], ["O", "2c", 0.25, 0.25, 0.5679], ["O", "4f", 0.75, 0.25, 0.2827]], "relaxed_in": "r²SCAN", "before_relaxation": {"source": "a calculated one from the Open Quantum Materials Database", "space_group": "P4/nmm", "origin_choice": 2, "cell": {"a": 4.073, "c": 15.309}, "sites": [["Sr", "2c", 0.25, 0.25, 0.1794], ["Sr", "2c", 0.25, 0.25, 0.4119], ["Co", "2a", 0.75, 0.25, 0], ["Sc", "2c", 0.25, 0.25, 0.6974], ["As", "2c", 0.25, 0.25, 0.9273], ["O", "2c", 0.25, 0.25, 0.5677], ["O", "4f", 0.75, 0.25, 0.2809]]}}, "values": {"formation_energy_eV_per_atom": -2.551, "energy_above_hull_meV_per_atom": 0, "cohesive_energy_eV_per_atom": 5.52, "band_gap_eV": 0.0, "states_at_fermi_level_per_eV_per_atom": 0.13, "unenhanced_sommerfeld_coefficient_mJ_per_K2_per_mol_of_atoms": 0.3, "density_g_per_cm3": 5.27, "volume_Å3_per_atom": 15.84, "magnetic_order": "ferromagnetic", "kind_of_order_is_decided_in_this_method": false, "net_moment_μB_per_formula_unit": 0.58, "dimensions_of_bonding": 3, "is_polar": false, "nearest_neighbours_Å": {"Sc–O": 1.98, "Co–As": 2.33, "Sr–O": 2.41}, "neighbours": {"Sr1": "4 O at 2.55 Å and 4 As at 3.31 Å [SrO₄As₄ square antiprism; 1 more As at 3.97 Å]", "Sr2": "9 O (1 at 2.41, 4 at 2.85 and 4 at 2.88 Å)", "Co": "4 As at 2.33 Å and 4 Co at 2.86 Å [CoAs₄ tetrahedron, angles 104 to 121°]", "Sc": "5 O (1 at 1.98 and 4 at 2.05 Å) [ScO₅ square pyramid]", "As": "4 Co at 2.33 Å and 4 Sr at 3.31 Å", "O1": "1 Sc at 1.98 Å and 5 Sr (1 at 2.41 and 4 at 2.88 Å)", "O2": "2 Sc at 2.05 Å (161° apart) and 4 Sr (2 at 2.55 and 2 at 2.85 Å)"}, "shortest_distances_of_other_pairs_Å": {"Sr–Sc": 3.31, "Sr–Co": 3.47, "Sr–Sr": 3.56}, "lowest_mixture_of_other_formulas": [{"formula": "SrSc2O4", "space_group": "Pnma", "share_of_atoms": 0.438, "formation_energy_eV_per_atom": -3.647, "structure_is_from": "the Materials Project"}, {"formula": "SrCo2As2", "space_group": "I4/mmm", "share_of_atoms": 0.312, "formation_energy_eV_per_atom": -0.608, "structure_is_from": "the Materials Project"}, {"formula": "SrO", "space_group": "Fm-3m", "share_of_atoms": 0.25, "formation_energy_eV_per_atom": -2.976, "structure_is_from": "the Materials Project"}], "energy_above_that_mixture_meV_per_atom": -21}, "notes_on_the_results": {"notes": ["Through its 4 As and 4 O, Sr1 shares faces with 5 Sr, edges with 4 Co and 4 Sc, and corners with 8 Sr and 8 Co. Through its 9 O, Sr2 shares faces with 5 Sr and 4 Sc, edges with 4 Sr, and corners with 8 Sr and 1 Sc. Through its 4 As, Co shares edges with 4 Sr and 4 Co, and corners with 8 Sr and 4 Co (Co–As–Co 121°). Through its 5 O, Sc shares faces with 4 Sr, edges with 4 Sr, and corners with 1 Sr and 4 Sc (Sc–O–Sc 161°).", "The formation energy is relative to fcc Sr (ferromagnetic in r²SCAN, unlike the real metal; the moments lower that metal by about 8 meV per Sr atom), ferromagnetic fcc Co (lower in r²SCAN than its usual form), hcp Sc (ferromagnetic in r²SCAN, unlike the real metal; the moments lower that metal by about 40 meV per Sc atom), black As (not its usual form) and O₂ molecules.", "The relaxed crystal is itself among the listed phases, one from our own calculations.", "The magnetic order is undecided, since the lowest states are too close to rank with confidence.", "Its electrons could fill whole bands, but these overlap the next by at least 1.90 eV."]}, "run_times": {"relaxation_and_ground_state": ["r²SCAN single point, 2 runs (16 atoms): 15 s (196 k-points, light settings) and 17 s (32 k-points, spin-polarised) on 4 vCPUs (AMD EPYC).", "r²SCAN single point, 22 runs (spin-polarised): from 9 s (16 atoms, 200 k-points, light settings) to 98 s (64 atoms, 64 k-points, light settings) on 16 vCPUs (AMD EPYC), summing to 13 min.", "r²SCAN relaxation, 4 runs (spin-polarised): from 23 s (16 atoms, 243 k-points, 5 steps) to 95 s (32 atoms, 80 k-points, 8 steps) on 16 vCPUs (AMD EPYC), summing to 3.9 min.", "r²SCAN single point, 2 runs (spin-polarised, light settings): 21 s (16 atoms, 196 k-points) and 24 s (32 atoms, 98 k-points) on 16 vCPUs (AMD EPYC).", "r²SCAN single point with band energies (16 atoms, 392 k-points, bands at 103 k-points, spin-polarised): 31 s on 16 vCPUs (AMD EPYC).", "Together these used 4.9 vCPU-hours."]}}